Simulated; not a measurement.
{"formula": "Ca2ZnPN", "space_group": "P2_1/m", "property": "orbital make-up of the electronic states", "method": {"name": "r²SCAN, with Löwdin's projections of the states", "program": "our DFT code", "known_error": "In our tests on 61 crystals, our DFT code and VASP agreed within 0.05 eV on a centre and 1 point on a share nine times in ten, but another choice of orbitals often changes a share by 10 to 60% of itself, and typically moves a centre by 0.1 eV, or by 0.3 for an early metal's d and 0.7 for a metal's p."}, "notes": ["Our DFT code projects the states on free atoms' orbitals, made orthogonal by Löwdin's method, and our own script averages over energy, so counts and shares are approximate.", "A shell's centre is the mean energy of the middle 80% of its filled states, over all its element's atoms, and its marks are the means around their 10% and 90% points. Its count includes its share of the bonds, so a formally empty shell has one too.", "What a shell has below the lowest energy that is counted, as in the 2s bands of N, O and F, is left out, so its count can be short.", "In our tests against measurement (in arXiv:1505.05245 and arXiv:2007.11150), r²SCAN put the d states of Zn and Cd 1.6 to 3.2 eV too high.", "Energies are from the valence-band top, and states are counted down to −12 eV, or −17 for Zn 3d. A shell may have gaps between its marks, so its centre is a mean and needn't be a level. Weight in a distant band can pull a mark far out, and the centre too.", "The shares of the highest filled and the lowest empty state are means over any states that are degenerate with them. Those within 0.3 eV can differ, since a flatter band nearby can outweigh that state.", "The rest of the states lies in shells that aren't named, such as most elements' outer s, or in no orbital, as between the atoms. Most metals' empty p shells aren't projected on, so their neighbours' counts and shares take in part of that weight.", "The empty d shell of Ca is projected on for the shares, and not for the counts.", "The d shell of Ca is wide enough to take in part of the neighbours' states, so its weight in the filled states can be too high.", "The remaining notes are on the crystal's structure and ground state.", "The gap in r²SCAN is typically 20 to 30% too narrow, by our tests."], "structure": {"cell": {"a": 6.582, "b": 3.768, "c": 7.902, "beta": 107.37}, "sites": [["Ca", "2e", 0.1739, 0.25, 0.3755], ["Ca", "2e", 0.194, 0.25, 0.9657], ["Zn", "2e", 0.5264, 0.25, 0.7457], ["P", "2e", 0.6902, 0.25, 0.3029], ["N", "2e", 0.8301, 0.25, 0.8271]], "relaxed_in": "r²SCAN", "starting_structure": "a calculated one from the Alexandria database"}, "values": {"filled_shells": {"Zn 3d": {"electrons_per_atom": 9.9, "centre_eV": -7.32, "lower_mark_eV": -7.5, "upper_mark_eV": -7.0}, "P 3p": {"electrons_per_atom": 4.8, "centre_eV": -2.48, "lower_mark_eV": -5.0, "upper_mark_eV": -1.1}, "N 2p": {"electrons_per_atom": 4.9, "centre_eV": -2.09, "lower_mark_eV": -4.0, "upper_mark_eV": -1.2}}, "shares_within_0.3_eV_of_the_valence_band_top_percent": {"P 3p": 64, "N 2p": 23, "Zn 3d": 5, "Ca 3d": 4, "the rest": 4}, "shares_within_0.3_eV_of_the_conduction_band_bottom_percent": {"Ca 3d": 66, "N 2p": 3, "P 3p": 3, "the rest": 28}, "shares_of_the_highest_filled_state_percent": {"P 3p": 67, "N 2p": 24, "Zn 3d": 5, "Ca 3d": 1, "the rest": 3}, "shares_of_the_lowest_empty_state_percent": {"Ca 3d": 65, "N 2p": 2, "P 3p": 1, "the rest": 31}}, "ground_state": {"method": "r²SCAN", "program": "our DFT code", "energy_above_hull_meV_per_atom": 16, "magnetic_order": "none"}, "run_times": {"this_property": ["Our DFT code, r²SCAN single point with density of states, 2 runs (10 atoms, 112 k-points, 1,080-point k-mesh for the density of states): 19 to 23 s each on 16 vCPUs (AMD EPYC).", "Of these, the runs added for the analysis of the shells (methods run: r²SCAN) used 5.1 vCPU-minutes.", "Of these, the runs added for the analysis of the band edges (methods run: r²SCAN) used 6.1 vCPU-minutes.", "A calculation may also rest on runs that weren't added for it."]}}